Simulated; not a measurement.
{"formula": "C5H13N3O4S", "space_group": "P-1", "property": "orbital make-up of the electronic states", "method": {"name": "r²SCAN+rVV10, with Löwdin's projections of the states", "program": "our DFT code", "known_error": "In our tests on 61 crystals, our DFT code and VASP agreed within 0.05 eV on a centre and 1 point on a share nine times in ten, but another choice of orbitals often changes a share by 10 to 60% of itself, and typically moves a centre by 0.1 eV, or by 0.3 for an early metal's d and 0.7 for a metal's p."}, "notes": ["Our DFT code projects the states on free atoms' orbitals, made orthogonal by Löwdin's method, and our own script averages over energy, so counts and shares are approximate.", "A shell's centre is the mean energy of the middle 80% of its filled states, over all its element's atoms, and its marks are the means around their 10% and 90% points. Its count includes its share of the bonds, so a formally empty shell has one too.", "Energies are from the valence-band top, and states are counted down to −12 eV. A shell may have gaps between its marks, so its centre is a mean and needn't be a level. Weight in a distant band can pull a mark far out, and the centre too.", "The shares of the highest filled and the lowest empty state are means over any states that are degenerate with them. Those within 0.3 eV can differ, since a flatter band nearby can outweigh that state.", "The rest of the states lies in shells that aren't named, such as most elements' outer s, or in no orbital, as between the atoms.", "The remaining notes are on the crystal's structure and ground state.", "In a crystal of molecules, the gap in r²SCAN+rVV10 was typically 35 to 45% narrower than by G₀W₀ in our tests."], "caution": "Some of these results are doubtful; see the notes after them.", "values": {"filled_shells": {"C 2p": {"electrons_per_atom": 2.5, "centre_eV": -5.81, "lower_mark_eV": -9.6, "upper_mark_eV": -1.9}, "H 1s": {"electrons_per_atom": 0.5, "centre_eV": -7.08, "lower_mark_eV": -9.6, "upper_mark_eV": -4.4}, "O 2p": {"electrons_per_atom": 5.0, "centre_eV": -4.5, "lower_mark_eV": -8.3, "upper_mark_eV": -2.0}, "N 2p": {"electrons_per_atom": 3.8, "centre_eV": -5.35, "lower_mark_eV": -10.4, "upper_mark_eV": -1.2}, "S 3p": {"electrons_per_atom": 3.8, "centre_eV": -3.04, "lower_mark_eV": -6.5, "upper_mark_eV": -0.6}}, "shares_within_0.3_eV_of_the_valence_band_top_percent": {"C 2p": 43, "N 2p": 21, "S 3p": 21, "O 2p": 13, "H 1s": 1, "the rest": 1}, "shares_within_0.3_eV_of_the_conduction_band_bottom_percent": {"C 2p": 60, "N 2p": 24, "S 3p": 7, "H 1s": 2, "the rest": 8}, "shares_of_the_highest_filled_state_percent": {"C 2p": 37, "S 3p": 30, "N 2p": 18, "O 2p": 13, "H 1s": 2, "the rest": 1}, "shares_of_the_lowest_empty_state_percent": {"C 2p": 58, "N 2p": 24, "S 3p": 8, "H 1s": 2, "the rest": 8}}, "structure": {"cell": {"a": 6.592, "b": 6.662, "c": 11.487, "alpha": 76.13, "beta": 82.68, "gamma": 69.33}, "sites": [["C", "2i", 0.1397, 0.2563, 0.4059], ["C", "2i", 0.2377, -0.0036, 0.5906], ["C", "2i", 0.2377, 0.082, 0.3483], ["C", "2i", 0.3297, 0.871, 0.4166], ["C", "2i", 0.3393, 0.6804, 0.7957], ["H", "2i", 0.0718, 0.3328, 0.5745], ["H", "2i", 0.0883, 0.5331, 0.2131], ["H", "2i", 0.107, 0.2995, 0.9561], ["H", "2i", 0.2131, 0.6663, 0.1146], ["H", "2i", 0.1951, 0.364, 0.0575], ["H", "2i", 0.2469, 0.5962, 0.766], ["H", "2i", 0.2377, 0.1102, 0.2517], ["H", "2i", 0.3081, 0.973, 0.0743], ["H", "2i", 0.3319, 0.6512, 0.8935], ["H", "2i", 0.4198, 0.7311, 0.2715], ["H", "2i", 0.491, 0.5454, 0.4077], ["H", "2i", 0.5079, 0.6264, 0.7627], ["H", "2i", 0.5244, 0.7806, 0.0633], ["O", "2i", 0.0463, 0.4548, 0.3561], ["O", "2i", 0.1172, 0.5772, 0.125], ["O", "2i", 0.2282, 0.2486, 0.0105], ["O", "2i", 0.3776, 0.8139, 0.1026], ["N", "2i", 0.1452, 0.2044, 0.5298], ["N", "2i", 0.3306, 0.828, 0.5395], ["N", "2i", 0.4217, 0.7013, 0.3626], ["S", "2i", 0.2205, 0.9718, 0.7461]], "relaxed_in": "r²SCAN+rVV10", "starting_structure": "a measured one from the Crystallography Open Database"}, "ground_state": {"method": "r²SCAN+rVV10", "program": "our DFT code", "energy_above_hull_meV_per_atom": 96, "magnetic_order": "none"}, "notes_on_the_results": {"notes": ["What a shell has below the lowest energy that is counted, as in the 2s bands of N, O and F, is left out, so its count can be short. That limit may run through a band here, so the marks and centres of N 2p may depend on it.", "The remaining notes are on the crystal's structure and ground state.", "Its volume ends 8% smaller than in the measured structure from which it began. The calculation leaves out thermal and zero-point expansion."]}, "run_times": {"this_property": ["Our DFT code, r²SCAN+rVV10 single point with density of states (52 atoms, 48 k-points, 405-point k-mesh for the density of states): 90 s on 16 vCPUs (AMD EPYC)."]}}